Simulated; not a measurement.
{"formula": "Na2In2GeS6", "space_group": "Cc", "property": "relaxed structure and ground state", "method": {"name": "optB88-vdW", "program": "VASP 6.6.1", "in_general": "The crystal is relaxed with density functional theory in VASP, a plane-wave PAW code, using optB88-vdW, a nonlocal van der Waals functional, with spin. DFT starts from a learned potential's guess (PET-MAD or PET-OMat) where that lies near the starting structure, and from the starting structure too where the guess goes far. A few collinear magnetic orders are tried wherever a moment survives, and the relaxation keeps the starting symmetry unless such an order lowers it. All this is at 0 K, for perfectly ordered crystals, without zero-point energy, spin–orbit coupling or a Hubbard U. VASP gives the energies, forces and stresses, and our own optimiser moves the atoms and the cell, with the stress corrected for the finite cutoff."}, "structure": {"cell": {"a": 12.279, "b": 7.79, "c": 12.415, "beta": 109.21}, "sites": [["Na", "4a", 0, 0.0767, 0], ["Na", "4a", 0.2192, 0.3023, 0.6686], ["In", "4a", 0.0385, 0.4181, 0.3132], ["In", "4a", 0.3524, 0.0649, 0.0069], ["Ge", "4a", 0.2915, 0.2256, 0.2534], ["S", "4a", 0.0194, 0.2753, 0.4841], ["S", "4a", 0.213, 0.0026, 0.8089], ["S", "4a", 0.2153, 0.2552, 0.0645], ["S", "4a", 0.2504, 0.4586, 0.3409], ["S", "4a", 0.415, 0.1993, 0.626], ["S", "4a", 0.4838, 0.2321, 0.301]], "relaxed_in": "optB88-vdW", "starting_structure": "a measured one from the Crystallography Open Database", "before_relaxation": {"space_group": "Cc", "cell": {"a": 12.165, "b": 7.821, "c": 12.236, "beta": 108.66}, "sites": [["Na", "4a", 0, 0.0716, 0], ["Na", "4a", 0.2191, 0.316, 0.6571], ["In", "4a", 0.0347, 0.4207, 0.3075], ["In", "4a", 0.3517, 0.0651, 0.0025], ["Ge", "4a", 0.2895, 0.2224, 0.2519], ["S", "4a", 0.0154, 0.2778, 0.4767], ["S", "4a", 0.2127, 0.0024, 0.807], ["S", "4a", 0.2176, 0.2513, 0.0634], ["S", "4a", 0.2451, 0.4546, 0.3344], ["S", "4a", 0.4148, 0.1922, 0.6213], ["S", "4a", 0.4804, 0.2276, 0.3013]]}}, "values": {"volume_Å3_per_atom": 25.49, "density_g_per_cm3": 3.2, "formation_energy_eV_per_atom": -0.818, "band_gap_eV": 2.09, "least_direct_gap_eV": 2.09, "magnetic_order": "none"}, "measured": ["Measured at an unlisted temperature: a = 12.165 Å, b = 7.821 Å, c = 12.236 Å and β = 108.66° (Yohannan and Vidyasagar, Journal of Solid State Chemistry, 2016; COD 1561503). The relaxed volume is 1.7% larger. In the measured cell, the relaxed fractional coordinates put every atom within 0.15 Å of its measured place."], "notes_on_the_results": {"notes": ["Relaxed Na₂In₂GeS₆: space group Cc, 22 atoms in the primitive cell, 25.49 Å³ per atom, 3.20 g/cm³", "Neighbours: Na1 has 5 S at 2.77 to 3.06 Å [distorted NaS₅ trigonal bipyramid]. Na2 has 4 S at 2.75 to 2.93 Å [NaS₄, with angles of 94 to 124°]. In1 and In2 have 4 S at 2.47 to 2.54 Å [InS₄ tetrahedron, angles 95 to 117°]. Ge has 4 S (1 at 2.23, 2 at 2.24 and 1 at 2.26 Å) [GeS₄ tetrahedron, angles 104 to 117°]. S1 and S5 have 2 In at 2.47 to 2.50 Å and 2 Na at 2.75 to 2.77 Å. S2, S3 and S6 have 1 Ge at 2.23 to 2.24 Å, 1 In at 2.52 to 2.54 Å (Ge–S–In 99 to 103°) and 1 Na at 2.83 to 2.93 Å. S4 has 1 Ge at 2.26 Å, 1 In at 2.53 Å and 2 Na at 2.77 and 3.06 Å. The shortest In–Ge distance is 3.60 Å, Na–Ge 3.62 Å, In–In 3.83 Å and Na–In 3.94 Å.", "DFT ends in this structure both from the starting structure and from a learned potential's guess.", "Formation energy: −0.818 eV per atom, from bcc Na (space group Im-3m), tetragonal In (space group I4/mmm), Ge (space group Fd-3m) and orthorhombic S₈ (space group Fddd).", "Magnetism: no moments survive from a start with parallel spins.", "Band gap (optB88-vdW): 2.09 eV, direct, at Γ. The valence bands are as high at a point near k = (0, 0.16, 0), to within 0.01 eV. Here k is in the reciprocal axes of the conventional cell."]}, "run_times": {"this_calculation": ["The learned potential PET-MAD, first guess at the structure, which DFT may not use (22 atoms): 15 s on 4 vCPUs (AMD EPYC).", "VASP, optB88-vdW single point, 3 runs (22 atoms): from 2.2 min (15 k-points, spin-polarised, light settings) to 2.6 min (48 k-points) on 32 vCPUs, summing to 7.0 min.", "The learned potential PET-OMat, finite-difference Hessian to precondition DFT's relaxation, 2 runs (22 atoms): 9 to 11 s each on 4 vCPUs (AMD EPYC).", "VASP, optB88-vdW relaxation, 2 runs (22 atoms): 3.6 min (15 k-points, 4 steps) and 5.0 min (9 k-points, 5 steps) on 32 vCPUs (AMD EPYC).", "VASP, optB88-vdW single point with band energies (22 atoms, 24 k-points, bands at 86 k-points): 10 min on 32 vCPUs (AMD EPYC).", "Together these used 14 vCPU-hours."]}}